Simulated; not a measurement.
{"fragment": "Zn(C2H5)2", "formula": "ZnC4H10", "covered_by": "acac*, 4 in the cell, or 2.5 a nm²", "abbreviations": {"acac": "acetylacetonate, C5H7O2"}, "face": "Ru(0001)", "about": "Part of a network of reactions for the thermal atomic layer deposition of Ru on itself. The slab was cut from the crystal at rev-vdW-DF2's lattice (a = 2.711, c = 4.276 Å), and is 6.4 Å thick, with its lowest 50% of atoms held. In rev-vdW-DF2's tests of this slab with Cl, CO and an adatom, a finer k-mesh than the energies' moved an energy of adsorption by up to 0.01 eV (0.5%), a wider cell (where the site was the same) by 0.01 eV (0.6%), and more held layers by 0.07 eV (3.3%), where the percentages are of those energies' mean size.", "method": "Plane-wave PAW DFT in our DFT code. rev-vdW-DF2 made the structures and vibrations, from starts that learned potentials proposed, and r²SCAN+rVV10, optB88-vdW and RPBE are single points on those structures. optB88-vdW is close kin to rev-vdW-DF2, so their agreement shows little. RPBE has no dispersion, so it binds large fragments too weakly, to the slab and to each other. A star marks what is adsorbed. Energies are electronic, with no zero-point energy unless they say so. PET-MAD ran with D3 dispersion. The slab is Ru100, with its lowest 50 atoms held, in a cell of 1.59 nm² by 27.5 Å, with a dipole correction. Its k-mesh is 2×2 shifted for structures and 3×3 shifted for energies, which are extrapolated from a Gaussian smearing of 0.2 eV. Each energy had a search for lower electronic states. rev-vdW-DF2's also tested for a magnet, and the other methods have spin only where it found one. In a bond or a structure the slab's atoms are marked (s) and the layer's (l), and z is from the slab's highest atom under the layer alone. Atoms count as bonded within 1.22 times the sum of their covalent radii plus 0.1 Å, and hollows of different stacking aren't told apart. Wavenumbers are with the slab held still, so by the reduced mass the stretch of a bond to one of its atoms is too low, by up to about half where that atom is much the lighter. The layer is held still too, so the stretch of a heavy atom's bond to one of its light atoms can be several times too low. The layer's copies are spectators, and whatever the equation names is added to them. Every structure has that same count, which stay whole on the slab but are arranged anew, and its energy is taken against the layer alone, as its own search arranged it, which needn't be the lowest way. What is added can squeeze the spectators into the rest of a small cell, which can cost more than on a wide face at this coverage. Only a metal atom that is added, bare or in a complex, may bond to spectators, and not if one of its ligands is their like. Any other bond to one counts as another species, and so as another step. Whether such a layer would form, or last at a process's temperature, isn't tested here.", "the_layer_alone_in_rev-vdW-DF2": {"copies_by_their_bonds": {"C to 1 Ru (×2); O to 1 Ru (×2)": 2, "C to 1 Ru (×3); O to 1 Ru; O to 2 Ru": 1, "C to 1 Ru; H to 1 Ru (×2); O to 1 Ru (×2)": 1}}, "known_errors": ["Against 9 binding energies of H, O and small molecules on Ru, Rh and Ir, derived from measurements, the mean absolute error was 0.33 eV (29% of the mean size) in rev-vdW-DF2, 0.49 (43%) in r²SCAN+rVV10, 0.33 (29%) in optB88-vdW and 0.29 (25%) in RPBE. In rev-vdW-DF2, all of them were too strong. RPBE's error is mostly that of NH₃ and two alkanes, which it binds too weakly or not at all. In rev-vdW-DF2, 7 differences between them of over 0.2 eV (0.61 on average) were 25% off, and 100% had the right sign. So rev-vdW-DF2 missed our pass mark (0.2 eV and 25%, with differences under 50% off and 85% right in sign). Trends between faces are barely tested. No measured case had a halogen, a precursor or a large ligand, or was on Mo or a compound.", "In all 26 whole reactions that were checked against tabulated enthalpies (of metal halides, carbonyls and RuO₄), all four methods put the way from the gaseous precursor to the film too far uphill, by a mean 1.6 to 1.9 eV a molecule (47% to 57% of the mean size). Their spread doesn't show this error, and how it's shared among the steps is unknown.", "That check is of clean faces. Among spectators only two values were checked, water's binding among O on Ru and CO's barrier to burning among O on Rh (with 0.44 of a layer, against the measured 0.5), and the mean absolute error was 0.18 eV (20% of the mean size) in rev-vdW-DF2, 0.33 (37%) in r²SCAN+rVV10, 0.18 (21%) in optB88-vdW and 0.27 (30%) in RPBE. These are too few for a pass.", "A lower arrangement may exist. A fragment that is no step's reactant has seldom had such a start.", "Of 161 random states and tops on covered faces, a search twice as long from another seed found one lower by over 0.1 eV for 29 (18%), by 1.12 eV at most, and only a higher one for 25. It found one for 1 of the 2 that had none.", "In 14 random cases with no spin in the narrower cells, VASP's r²SCAN+rVV10 gave the saddles' heights over their two ends within 0.008 eV of this program's on average (1.0% of their mean size), and 0.04 eV at worst."], "search": "The learned potential PET-MAD relaxed 56 starts, and then 32 changes to the lowest. The starts brought the free molecule down onto the layer or into a hole in it, or took its poses from the clean face, so a lower form may lie behind a barrier. Some were set aside, as it broke up (3 starts). Another learned potential relaxed the lowest again. DFT relaxed 5 of the proposed structures.", "reaction": "Zn(C2H5)2(g) → Zn(C2H5)2*", "its_energy_eV": {"covered": {"rev-vdW-DF2": -0.52, "r²SCAN+rVV10": -0.58, "optB88-vdW": -0.79, "RPBE": 0.44, "range": "1.23 eV, 211% of their mean size (0.27 eV without RPBE)", "signs": "differ, but only by RPBE's"}}, "in_rev-vdW-DF2": {"bonded": "it lies clear of the slab", "bonds_to_the_slab_Å": "none, and the nearest contact is 2.85 Å", "own_bonds_Å": {"Zn1–C2": 1.96, "C2–C5": 1.54, "Zn1–C9": 1.95, "C9–C12": 1.53}, "bader_charge_e": -0.01, "bader_charges_e": {"Zn1": 0.71, "C2": -0.29, "C5": 0.04, "C9": -0.29, "C12": 0.04}, "work_function_eV": {"the_layer_alone": 3.63, "with_it": 3.63}, "wavenumbers_cm-1": "20 30 43 49 59 66 85 103 121 189 217 245 283 461 560 592 634 899 914 929 938 978 992 1159 1168 1208 1219 1345 1361 1394 1405 1421 1428 1444 1454 2894 2911 2911 2925 2934 2950 2959 2962 2973 2986", "to_the_nearest_spectators_Å": ["H15–H(l) 2.16", "H4–H(l) 2.35", "H11–O(l) 2.60"], "structure_Å": "Zn1 0.00 0.00 5.31; C2 1.22 1.41 5.90; H3 0.83 1.88 6.81; H4 1.21 2.19 5.12; C5 2.67 0.94 6.13; H6 3.33 1.76 6.44; H7 3.11 0.51 5.21; H8 2.73 0.16 6.91; C9 -1.13 -1.46 4.68; H10 -1.69 -1.89 5.52; H11 -0.43 -2.25 4.33; C12 -2.08 -1.08 3.53; H13 -2.88 -0.40 3.86; H14 -1.55 -0.58 2.70; H15 -2.56 -1.97 3.09; H(l) -3.62 -3.80 2.63; H(l) -0.22 4.01 4.72; O(l) -0.15 -3.18 1.92"}, "notes": ["On the clean face it relaxed to Zn(C2H5)* + C2H5*.", "Some of the clean face's values are from a cell of another width."], "doubts": ["Some of these results are doubtful; see the notes after them."], "notes_on_the_results": {"doubts": ["In rev-vdW-DF2 3 of 5 starts of Zn(C2H5)2* didn't stay as they were. The lowest of those became Zn(C2H5)* + C2H5*, 0.74 eV below the given state, which may be short-lived."]}, "run_times": ["a search for a fragment's layers with the learned potential PET-MAD (226 atoms): 8,138 s on 16 vCPUs (AMD EPYC).", "anneals by molecular dynamics, and relaxations with a learned potential, and not DFT (156 atoms): 108 s on one shared H100.", "relaxations with a learned potential, and not DFT, 2 runs (156 to 171 atoms): 2 to 3 s each on one shared H100.", "rev-vdW-DF2 relaxation of a slab in our DFT code, 9 runs (156 to 171 atoms): 301 to 2,317 s each on 16 vCPUs (AMD EPYC, Intel Xeon).", "a run of our DFT code that needed more memory, 2 runs (156 to 171 atoms): 322 to 382 s each on 16 vCPUs (AMD EPYC).", "rev-vdW-DF2 single point on a slab in our DFT code, with a search for lower electronic states, 2 runs (156 to 171 atoms): 490 to 546 s each on 32 vCPUs (AMD EPYC).", "a search for a fragment's poses with the learned potential PET-MAD (115 atoms): 1,882 s on 16 vCPUs (AMD EPYC).", "a search for a fragment's poses among spectators with the learned potential PET-MAD (171 atoms): 1,944 s on 16 vCPUs (AMD EPYC).", "r²SCAN+rVV10 single point on a slab in our DFT code, with a search for lower electronic states, 4 runs (156 to 171 atoms): 544 to 687 s each on 16 vCPUs (AMD EPYC, Intel Xeon).", "optB88-vdW single point on a slab in our DFT code, with a search for lower electronic states, 4 runs (156 to 171 atoms): 174 to 420 s each on 16 vCPUs (AMD EPYC, Intel Xeon).", "RPBE single point on a slab in our DFT code, with a search for lower electronic states, 4 runs (156 to 171 atoms): 143 to 661 s each on 16 vCPUs (AMD EPYC, Intel Xeon).", "rev-vdW-DF2 single point on a slab in our DFT code, with a search for lower electronic states, 4 runs (156 to 171 atoms): 96 to 1,238 s each on 16 vCPUs (AMD EPYC).", "rev-vdW-DF2 force constants of an adsorbate by finite differences in our DFT code, 3 runs (171 atoms): 1,378 to 2,300 s each on 16 vCPUs (AMD EPYC, Intel Xeon).", "rev-vdW-DF2 relaxation with a molecule's height held in our DFT code, with the learned potential PET-MAD choosing the steps, 2 runs (171 atoms): 281 to 446 s each on 16 vCPUs (AMD EPYC)."]}